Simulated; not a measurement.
{"formula": "C7H7N5O2S", "space_group": "P-1", "property": "orbital make-up of the electronic states", "method": {"name": "r²SCAN+rVV10, with Löwdin's projections of the states", "program": "our DFT code", "known_error": "In our tests on 61 crystals, our DFT code and VASP agreed within 0.05 eV on a centre and 1 point on a share nine times in ten, but another choice of orbitals often changes a share by 10 to 60% of itself, and typically moves a centre by 0.1 eV, or by 0.3 for an early metal's d and 0.7 for a metal's p."}, "notes": ["Our DFT code projects the states on free atoms' orbitals, made orthogonal by Löwdin's method, and our own script averages over energy, so counts and shares are approximate.", "A shell's centre is the mean energy of the middle 80% of its filled states, over all its element's atoms, and its marks are the means around their 10% and 90% points. Its count includes its share of the bonds, so a formally empty shell has one too.", "Energies are from the valence-band top, and states are counted down to −12 eV. A shell may have gaps between its marks, so its centre is a mean and needn't be a level. Weight in a distant band can pull a mark far out, and the centre too.", "The shares of the highest filled and the lowest empty state are means over any states that are degenerate with them. Those within 0.3 eV can differ, since a flatter band nearby can outweigh that state.", "The rest of the states lies in shells that aren't named, such as most elements' outer s, or in no orbital, as between the atoms.", "The remaining notes are on the crystal's structure and ground state.", "In a crystal of molecules, the gap in r²SCAN+rVV10 was typically 35 to 45% narrower than by G₀W₀ in our tests."], "caution": "Some of these results are doubtful; see the notes after them.", "values": {"filled_shells": {"C 2p": {"electrons_per_atom": 2.8, "centre_eV": -4.26, "lower_mark_eV": -9.2, "upper_mark_eV": -0.4}, "H 1s": {"electrons_per_atom": 0.6, "centre_eV": -5.67, "lower_mark_eV": -9.3, "upper_mark_eV": -2.6}, "O 2p": {"electrons_per_atom": 4.8, "centre_eV": -2.95, "lower_mark_eV": -6.6, "upper_mark_eV": -1.1}, "N 2p": {"electrons_per_atom": 3.3, "centre_eV": -4.57, "lower_mark_eV": -8.5, "upper_mark_eV": -0.7}, "S 3p": {"electrons_per_atom": 1.6, "centre_eV": -6.97, "lower_mark_eV": -10.0, "upper_mark_eV": -3.6}}, "shares_within_0.3_eV_of_the_valence_band_top_percent": {"C 2p": 60, "N 2p": 34, "O 2p": 5, "the rest": 1}, "shares_within_0.3_eV_of_the_conduction_band_bottom_percent": {"N 2p": 67, "C 2p": 22, "S 3p": 1, "O 2p": 1, "H 1s": 1, "the rest": 8}, "shares_of_the_highest_filled_state_percent": {"C 2p": 61, "N 2p": 34, "O 2p": 4, "the rest": 1}, "shares_of_the_lowest_empty_state_percent": {"N 2p": 59, "C 2p": 30, "S 3p": 2, "O 2p": 1, "H 1s": 1, "the rest": 8}}, "structure": {"cell": {"a": 6.78, "b": 7.105, "c": 10.136, "alpha": 88.13, "beta": 99.82, "gamma": 110.35}, "sites": [["C", "2i", -0.0007, 0.3205, 0.2181], ["C", "2i", 0.0129, 0.2501, 0.0941], ["C", "2i", 0.1528, 0.7724, 0.0123], ["C", "2i", 0.1759, 0.6303, 0.7635], ["C", "2i", 0.3284, 0.7229, 0.9945], ["C", "2i", 0.3399, 0.6518, 0.8712], ["C", "2i", 0.4053, 0.7227, 0.3609], ["H", "2i", 0.1447, 0.8281, 0.1087], ["H", "2i", 0.1492, 0.2097, 0.0823], ["H", "2i", 0.1363, 0.6785, 0.4413], ["H", "2i", 0.1877, 0.5789, 0.6667], ["H", "2i", 0.2842, 0.9268, 0.4127], ["H", "2i", 0.4574, 0.7397, 0.0773], ["H", "2i", 0.4762, 0.6138, 0.8564], ["O", "2i", 0.1233, 0.3576, 0.4762], ["O", "2i", 0.2821, 0.1784, 0.3447], ["N", "2i", 0.1526, 0.1693, 0.7614], ["N", "2i", 0.2649, 0.7787, 0.4093], ["N", "2i", 0.2853, 0.1545, 0.7145], ["N", "2i", 0.4023, 0.542, 0.3334], ["N", "2i", 0.4194, 0.1123, 0.6644], ["S", "2i", 0.2067, 0.3431, 0.3554]], "relaxed_in": "r²SCAN+rVV10", "starting_structure": "a measured one from the Crystallography Open Database"}, "ground_state": {"method": "r²SCAN+rVV10", "program": "our DFT code", "energy_above_hull_meV_per_atom": 310, "magnetic_order": "none"}, "notes_on_the_results": {"notes": ["What a shell has below the lowest energy that is counted, as in the 2s bands of N, O and F, is left out, so its count can be short. That limit may run through a band here, so the marks and centres of S 3p may depend on it.", "The remaining notes are on the crystal's structure and ground state.", "Its volume ends 7% smaller than in the measured structure from which it began. The calculation leaves out thermal and zero-point expansion."]}, "run_times": {"this_property": ["Our DFT code, r²SCAN+rVV10 single point with density of states (44 atoms, 48 k-points, 486-point k-mesh for the density of states): 98 s on 16 vCPUs (Intel Xeon)."]}}